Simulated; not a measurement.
{"series": "Scattering at the faces of W (bcc), with one adsorbed Ti in the cell", "what_changes": "the face", "about": "These values are gathered from the members' own records, and the series may have further members that aren't given here. A pair of members is compared in the methods that have both. The methods disagree on it if two put it in opposite orders, each by more than any stated margin, and it's otherwise too close to tell if one is within that margin. Signs are counted likewise. A percentage is null where the mean size is within the margin. Agreement between methods doesn't show that they're right.", "quantities": [{"quantity": "the defect's cross-section, in Å²", "methods_and_checks": ["Plane-wave PAW DFT in the DFT code gave the probabilities with which the face reflects each Bloch state at the Fermi level of a half-infinite crystal into each other one. Boltzmann's equation then gave what that costs a current along the face, with the crystal's own band velocities and one mean free path for all states. Nothing is fitted. Structures were relaxed in r²SCAN (with rVV10 under a sheet), in cells about 1 nm wide, but for steps and ordered layers. A learned potential first relaxed any defects and roughness, and annealed or melted any cover that was laid at random, which may have ordered. All methods share those structures. Faces and their endings were chosen by their geometry, and not by their energies. drift_lost is 0 for a face that keeps every electron's velocity along it, and 1 for a diffuse one, and it passes 1 where electrons are turned back. One minus it is the specularity that gives a thick film the same resistivity under Fuchs' boundary condition on this crystal's own Fermi surface. That isn't the one that the free-electron formula would fit, nor the share that keeps its wavevector. The added resistivity times the thickness is for one such face on a film that is much thicker than the mean free path, and doesn't depend on that path. Both are means over the current's directions in the face, unless one is named. A point defect's cross-section is the rise in drift_lost over the flat bare face's, times the area for each defect. The atoms are frozen. Left out are roughness on scales beyond the cell, any conduction by surface states or by a covering layer itself, collisions while an electron lingers at the face, and a thin film's own quantised bands. This method missed its lab check. The main method differed from 14 measured rises in resistivity of thin single-crystal films, of 6 elemental metals, by a factor of 1.8 on average (all too low), with a guessed roughness or cover and the other face diffuse. In the one magnet it was over fourfold too low. It differed from 12 measured effects of covering or roughening a face by a factor of 2.0 on average, and on differences between one metal's covers did hardly better than predicting none. Nearly all of those measurements are from one laboratory. No compound has a firm check. Earlier calculations of scattering at faces missed too. For adsorbates in eight small cells, a cutoff of 570 eV, a thicker slab and a denser self-consistent mesh each moved drift_lost by at most 1.5%, four times the summed k-points by at most 3% (but one bare face's by 7%), and a deeper and finer relaxation by at most 6%. Cells 1.5 times as wide moved it by at most 3% for four rough faces and by +13% for an oxidised one, and raised four lone adsorbates' cross-sections by 0 to 23%. A smearing of 0.2 eV can itself change a face's reflections. Quantum wave packets, in tight-binding models fitted to DFT, were run on wide unrelaxed films 4 to 10 nm thick, with a lifetime of 15 fs. Their rise over the bulk's resistivity was the following multiple of this model's for the same finite film: 1.07 to 1.4 for rough Cu(111) and Cu(100), 1.4 to 1.6 for rough Rh(111), 1.6 to 2.4 for rough Mo(100), 0.8 to 0.9 for flat Cu(111), 1.2 to 1.3 for flat Rh(111), and 1.6 to 1.9 for flat Mo(100). On flat Cu(100) they gave a rise of 2 to 4%, where this model gives under 0.5%."], "members": [{"member": "W(110)", "note": "It has one in each 114 Å². Its own record has a doubt.", "r²SCAN": 41.4, "PBEsol": 39.0, "LAK": 44.9, "PBEsol+SOC": 42.9}, {"member": "W(100)", "note": "It has one in each 161 Å². In this cell the flat bare face is reconstructed, with its outermost atoms 0.27 Å rms off the crystal's period. It may differ in another cell or when warm.", "r²SCAN": 32.6, "PBEsol": 28.6, "LAK": 38.0, "PBEsol+SOC": 28.8}], "agreement": {"margin": 1.5, "all methods": {"on_each_member's_sign": {"agree": 2, "disagree": 0}, "on_each_pair's_order": {"agree": 1, "disagree": 0}}, "PBEsol against r²SCAN": {"on_each_member's_sign": {"agree": 2, "disagree": 0}, "on_each_pair's_order": {"agree": 1, "disagree": 0}, "mean_difference": -3.2, "mean_absolute_difference_as_percent_of_the_mean_size": 8.6, "mean_absolute_difference_in_changes_between_members_as_percent_of_their_mean_size": 18.2}, "LAK against r²SCAN": {"on_each_member's_sign": {"agree": 2, "disagree": 0}, "on_each_pair's_order": {"agree": 1, "disagree": 0}, "mean_difference": 4.45, "mean_absolute_difference_as_percent_of_the_mean_size": 12.0, "mean_absolute_difference_in_changes_between_members_as_percent_of_their_mean_size": 21.6}, "PBEsol+SOC against r²SCAN": {"on_each_member's_sign": {"agree": 2, "disagree": 0}, "on_each_pair's_order": {"agree": 1, "disagree": 0}, "mean_difference": -1.15, "mean_absolute_difference_as_percent_of_the_mean_size": 7.2, "mean_absolute_difference_in_changes_between_members_as_percent_of_their_mean_size": 60.2}}}, {"quantity": "the rise in resistivity times thickness for one defect on each nm², in µΩ cm nm", "methods_and_checks": ["Plane-wave PAW DFT in the DFT code gave the probabilities with which the face reflects each Bloch state at the Fermi level of a half-infinite crystal into each other one. Boltzmann's equation then gave what that costs a current along the face, with the crystal's own band velocities and one mean free path for all states. Nothing is fitted. Structures were relaxed in r²SCAN (with rVV10 under a sheet), in cells about 1 nm wide, but for steps and ordered layers. A learned potential first relaxed any defects and roughness, and annealed or melted any cover that was laid at random, which may have ordered. All methods share those structures. Faces and their endings were chosen by their geometry, and not by their energies. drift_lost is 0 for a face that keeps every electron's velocity along it, and 1 for a diffuse one, and it passes 1 where electrons are turned back. One minus it is the specularity that gives a thick film the same resistivity under Fuchs' boundary condition on this crystal's own Fermi surface. That isn't the one that the free-electron formula would fit, nor the share that keeps its wavevector. The added resistivity times the thickness is for one such face on a film that is much thicker than the mean free path, and doesn't depend on that path. Both are means over the current's directions in the face, unless one is named. A point defect's cross-section is the rise in drift_lost over the flat bare face's, times the area for each defect. The atoms are frozen. Left out are roughness on scales beyond the cell, any conduction by surface states or by a covering layer itself, collisions while an electron lingers at the face, and a thin film's own quantised bands. This method missed its lab check. The main method differed from 14 measured rises in resistivity of thin single-crystal films, of 6 elemental metals, by a factor of 1.8 on average (all too low), with a guessed roughness or cover and the other face diffuse. In the one magnet it was over fourfold too low. It differed from 12 measured effects of covering or roughening a face by a factor of 2.0 on average, and on differences between one metal's covers did hardly better than predicting none. Nearly all of those measurements are from one laboratory. No compound has a firm check. Earlier calculations of scattering at faces missed too. For adsorbates in eight small cells, a cutoff of 570 eV, a thicker slab and a denser self-consistent mesh each moved drift_lost by at most 1.5%, four times the summed k-points by at most 3% (but one bare face's by 7%), and a deeper and finer relaxation by at most 6%. Cells 1.5 times as wide moved it by at most 3% for four rough faces and by +13% for an oxidised one, and raised four lone adsorbates' cross-sections by 0 to 23%. A smearing of 0.2 eV can itself change a face's reflections. Quantum wave packets, in tight-binding models fitted to DFT, were run on wide unrelaxed films 4 to 10 nm thick, with a lifetime of 15 fs. Their rise over the bulk's resistivity was the following multiple of this model's for the same finite film: 1.07 to 1.4 for rough Cu(111) and Cu(100), 1.4 to 1.6 for rough Rh(111), 1.6 to 2.4 for rough Mo(100), 0.8 to 0.9 for flat Cu(111), 1.2 to 1.3 for flat Rh(111), and 1.6 to 1.9 for flat Mo(100). On flat Cu(100) they gave a rise of 2 to 4%, where this model gives under 0.5%."], "members": [{"member": "W(110)", "note": "It has one in each 114 Å². Its own record has a doubt.", "r²SCAN": 6.02, "PBEsol": 5.23, "LAK": 7.32, "PBEsol+SOC": 6.76}, {"member": "W(100)", "note": "It has one in each 161 Å². In this cell the flat bare face is reconstructed, with its outermost atoms 0.27 Å rms off the crystal's period. It may differ in another cell or when warm.", "r²SCAN": 6.34, "PBEsol": 4.94, "LAK": 8.7, "PBEsol+SOC": 5.82}], "agreement": {"margin": 0.2, "all methods": {"on_each_member's_sign": {"agree": 2, "disagree": 0}, "on_each_pair's_order": {"agree": 0, "disagree": 1}}, "PBEsol against r²SCAN": {"on_each_member's_sign": {"agree": 2, "disagree": 0}, "on_each_pair's_order": {"agree": 0, "disagree": 1}, "mean_difference": -1.09, "mean_absolute_difference_as_percent_of_the_mean_size": 17.7, "mean_absolute_difference_in_changes_between_members_as_percent_of_their_mean_size": 190.6}, "LAK against r²SCAN": {"on_each_member's_sign": {"agree": 2, "disagree": 0}, "on_each_pair's_order": {"agree": 1, "disagree": 0}, "mean_difference": 1.83, "mean_absolute_difference_as_percent_of_the_mean_size": 29.6, "mean_absolute_difference_in_changes_between_members_as_percent_of_their_mean_size": 331.2}, "PBEsol+SOC against r²SCAN": {"on_each_member's_sign": {"agree": 2, "disagree": 0}, "on_each_pair's_order": {"agree": 0, "disagree": 1}, "mean_difference": 0.11, "mean_absolute_difference_as_percent_of_the_mean_size": 10.2, "mean_absolute_difference_in_changes_between_members_as_percent_of_their_mean_size": 393.7}}}]}